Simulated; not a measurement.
{"material": "amorphous Ga₂₉In₂₉Sn₂₉Zn₁₃ oxide", "nominal_atomic_percent": {"Ga": 11.24, "In": 11.24, "O": 61.24, "Sn": 11.24, "Zn": 5.04}, "how_its_cells_were_made": "The learned potential PET-MAD-S 1.6 cooled 6 melts of about 98 atoms (starting temperature 3400 to 4200 K) at 76 to 93 K/ps, with its pressure corrected to DFT's, to 45% of their starting temperature, and then to 300 K in a few ps. VASP, in r²SCAN+rVV10 without spin, then relaxed each glass's atoms and volume at 0 K. Springs kept the hot anions from pairing. So fast a quench leaves more disorder than a real glass has, and the composition may really crystallise or unmix.", "cell": "Number 3 of 6. One cell's values scatter about the glass's.", "atoms_in_the_cell": {"Ga": 11, "In": 11, "O": 60, "Sn": 11, "Zn": 5}, "structure": {"method": "A learned potential's quench, last relaxed in r²SCAN+rVV10 by our DFT code.", "cubic_cell_side_angstrom": 10.621, "positions_angstrom": {"Ga": [[8.72, 6.44, 2.94], [0.48, 2.72, 0.6], [2.54, 3.6, 9.02], [6.16, 0.99, 2.98], [8.31, 1.26, 0.31], [5.66, 4.21, 6.43], [2.96, 5.15, 4.73], [1.21, 7.61, 4.84], [0.85, 6.62, 1.6], [5.82, 8.22, 6.95], [1.71, 2.48, 6.3]], "In": [[3.56, 7.55, 2.18], [10.28, 5.17, 7.81], [3.94, 0.87, 8.89], [0.77, 9.95, 0.42], [8.61, 10.31, 5.62], [8.84, 9.37, 2.53], [8.24, 3.23, 4.85], [0.72, 0.9, 3.69], [6.15, 8.36, 3.72], [7.72, 2.95, 8.31], [5.5, 5.68, 9.81]], "O": [[10.28, 5.09, 1.55], [7.34, 10.36, 3.72], [3.99, 4.83, 6.26], [8.73, 4.31, 6.71], [4.53, 1.72, 2.27], [6.82, 9.74, 6.55], [5.1, 4.41, 1.09], [3.67, 5.06, 9.18], [4.75, 9.37, 2.26], [1.23, 6.11, 3.55], [9.94, 7.59, 2.15], [2.59, 6.69, 5.67], [2.59, 5.84, 1.44], [2.05, 7.43, 8.5], [7.76, 1.62, 6.14], [7.39, 7.17, 7.18], [9.6, 9.73, 7.39], [4.79, 7.25, 8.12], [2.36, 1.15, 4.99], [9.37, 2.6, 1.18], [10.02, 2.49, 3.97], [6.81, 2.76, 3.25], [5.09, 6.54, 3.23], [1.55, 4.01, 10.5], [9.29, 5.12, 4.18], [1.66, 0.32, 1.98], [6.93, 9.07, 9.45], [1.03, 9.8, 8.95], [4.13, 10.33, 7.1], [6.26, 4.43, 8.11], [3.68, 2.48, 10.41], [9.97, 7.13, 8.88], [7.2, 8.3, 1.77], [1.54, 9.15, 6.05], [9.39, 10.38, 0.81], [1.75, 8.13, 0.8], [4.92, 0.32, 4.55], [10.49, 7.01, 6.18], [1.6, 4.62, 7.66], [0.8, 1.35, 10.08], [6.66, 4.85, 4.97], [0.08, 1.83, 6.8], [8.67, 1.23, 9.09], [1.5, 3.02, 2.26], [3.85, 4.09, 3.45], [8.03, 7.55, 4.27], [4.85, 8.28, 5.37], [1.61, 3.85, 5.03], [6.65, 0.57, 1.02], [4.02, 10.04, 10.37], [7.58, 5.25, 2.08], [7.54, 6.05, 10.15], [7.22, 3.0, 10.5], [5.13, 2.58, 5.75], [4.74, 7.46, 0.26], [2.47, 8.64, 3.74], [10.06, 9.97, 4.17], [9.46, 4.04, 9.37], [5.86, 1.52, 8.35], [2.7, 2.2, 7.83]], "Sn": [[5.86, 4.67, 3.04], [5.81, 0.84, 6.45], [8.07, 7.57, 8.98], [0.31, 4.22, 3.47], [5.89, 9.19, 0.53], [3.12, 3.93, 1.3], [3.16, 6.13, 7.53], [0.49, 8.37, 7.61], [8.56, 4.43, 0.49], [10.46, 0.74, 8.39], [3.35, 9.72, 5.29]], "Zn": [[3.51, 0.2, 1.65], [8.35, 6.2, 5.75], [5.51, 2.4, 0.49], [3.19, 8.18, 9.85], [3.94, 2.17, 4.2]]}}, "density": {"method": "The volume that VASP's r²SCAN+rVV10 gave after the learned potential's quench.", "known_error": "It was 4% from the measured density (root mean square) in 45 oxide glasses and dense films.", "g_per_cm3": 6.41}, "thermal_conductivity": {"method": "Calculated by the harmonic theory of Allen and Feldman, in r²SCAN+rVV10 without spin, by our plane-wave PAW DFT code. That relaxed the cell's atoms again at its volume, to 0.003 eV/Å, and found its force constants by perturbation theory, at 500 eV and Γ. They were interpolated to 4×4×4 wavevectors, with the long-ranged forces of the Born charges. A mode's diffusivity sums its couplings to the others by the heat flux, and we gave that sum's delta function a Gaussian's standard deviation of 1.1 meV, which is four spacings of the lower half of the modes. The modes have Bose–Einstein statistics, and the structure is frozen at every temperature. Anharmonicity, the long free paths of sound waves, any electrons' heat and a film's interfaces are left out.", "known_error": "It usually reads low, and it failed its check on films. For about 55 bulk oxide glasses at room temperature, it gave a median 0.8 of the measured value, and 0.65 to 1.1 for eight in ten. About a quarter of those were measured as diffusivities, which we multiplied by our own heat capacities. For 19 oxide and nitride films the median was 0.8 too, but that range was 0.5 to 1.6, and it predicted the changes between one laboratory's films no better than assuming none. In–Zn and In–Ga–Zn oxides read 0.45 to 0.75, and no oxide of Hf or Zr could be checked. Other temperatures are nearly unchecked, and the cold values can be much lower still, as Si₃N₄'s was at 100 K.", "at_300_k_w_per_m_k": 0.833, "along_x_y_and_z_at_300_k_w_per_m_k": [0.851, 0.83, 0.818], "by_temperature_w_per_m_k": {"100 K": 0.453, "150 K": 0.604, "200 K": 0.709, "250 K": 0.782, "300 K": 0.833, "400 K": 0.895, "500 K": 0.929, "600 K": 0.949}}, "dielectric_response": {"method": "Perturbation theory in r²SCAN+rVV10 by our DFT code, on a shifted 2×2×2 mesh, with the ions' part from the harmonic modes at Γ. One soft mode can dominate that part in a cell.", "known_error": "These weren't themselves checked against measurements. In 356 oxide cells both constants were a median 2% above those of a method in VASP, whose static constant erred by about 25% against measured oxides. That one was 1.6 to 1.8 times too high for five of nine films with much La or Zr, and only 0.4 to 0.6 of the four highest measured constants, those of Nb₂O₅, SrTa₂O₆, LaLuO₃ and a bismuth borate.", "electronic_dielectric_constant": 4.24, "static_dielectric_constant": 15.5, "mean_born_charges_e": {"Ga": 3.04, "In": 3.33, "O": -2.09, "Sn": 4.01, "Zn": 2.26}}, "run_times": ["r²SCAN+rVV10 relaxation, perturbation theory with a field and Allen–Feldman sums in our DFT code (98 atoms): 559 s on 16 vCPUs (AMD EPYC)."]}